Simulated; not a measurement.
{"formula": "BaCu2SnSe4", "space_group": "Ama2", "property": "band gap", "method": {"name": "HSE06, without phonons or spin–orbit coupling, but for the values that name the coupling", "program": "dft", "known_error": "In our tests on 80 compounds of Cu or Ag, HSE06 missed the measured gap by 0.35 eV on average, and was usually too narrow."}, "notes": ["The change that spin–orbit coupling makes to the gap is from HSE06 made self-consistent with it."], "values": {"band_gap_eV": 1.57, "gap_type": "direct", "valence_top_at": "Γ", "conduction_bottom_at": "Γ", "least_direct_gap_eV": 1.57, "band_gap_with_spin_orbit_eV": 1.5, "least_direct_gap_with_spin_orbit_eV": 1.5}, "measured": ["The measured optical gap is about 1.72 eV, at an unstated temperature, taken here to be of the form with space group Ama2 (quoted by Li et al., Advanced Science, 2018).", "A measured optical gap includes the effect of vibrations, which usually narrow it, by as much as 1 eV in the widest gaps. The exciton's binding lowers it too, and only some calculations include that. It can lie above a calculated one where the gap is indirect or forbidden, or where it is read from a Tauc plot, which depends on the kind of transition that is assumed.", "Measured: band gap 1.8 eV.", "Measured: band gap 1.72 eV (powder).", "Measured: band gap 1.72 eV (orthorhombic)."], "structure": {"cell": {"a": 11.031, "b": 11.232, "c": 6.745}, "sites": [["Ba", "4a", 0, 0, 0], ["Cu", "8c", 0.1297, 0.2201, 0.404], ["Sn", "4b", 0.25, 0.3514, 0.9044], ["Se", "4b", 0.25, 0.062, 0.253], ["Se", "4b", 0.25, 0.3901, 0.2763], ["Se", "8c", 0.0693, 0.2443, 0.7461]], "relaxed_in": "r²SCAN+rVV10", "starting_structure": "a measured one from the Crystallography Open Database"}, "ground_state": {"method": "r²SCAN+rVV10", "program": "dft", "energy_above_hull_meV_per_atom": 4, "band_gap_eV": 0.78, "band_gap_with_spin_orbit_eV": 0.78, "magnetic_order": "none"}, "run_times": {"this_property": ["HSE06 single point with band energies (16 atoms, 48 k-points, bands at 2 k-points): 2.1 min on 16 vCPUs (Intel Xeon).", "HSE06 single point (16 atoms, 16 k-points): 24 s on 16 vCPUs (AMD EPYC).", "HSE06+SOC single point (16 atoms, 16 k-points): 91 s on 32 vCPUs (AMD EPYC).", "Together these used 89 vCPU-minutes."]}}